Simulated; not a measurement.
{"formula": "CaCrO(AsO4)", "space_group": "C2/c", "property": "dielectric response", "method": {"name": "r²SCAN+U (U = 1 eV on Cr) finite displacements for the vibrations and the Born charges, by forces and Berry phases, and HSE06 perturbation theory for the electronic permittivity, at 0 K, in its magnetic order", "program": "dft", "known_error": "In our tests of this method on magnetic insulators in which HSE06 gave a value, most of them with a U, the electronic permittivity was typically 5% from the measured one (12 crystals, whose mean errors reached 10%), and the static one typically 7% (15, many measured at room temperature, whose mean errors reached 21%)."}, "notes": ["Perturbation theory here doesn't take r²SCAN with spin, so the electronic permittivity is HSE06's, on the same structure.", "The indices and the reflectance, at normal incidence, hold well below the gap and above the vibrations, and the polarisability is by Clausius and Mossotti's relation. A single permittivity is a mean over directions, and the single index and the reflectance follow from the mean electronic permittivity. The principal indices are listed lowest first, and the birefringence is their spread.", "Tensors have x along a and y in the plane of a and b, and a Born tensor is that of the atom at its site's listed position, with a row for each direction of the field. An element's sites are numbered in the structure's order.", "The listed frequencies are harmonic, at Γ and transverse, with each degenerate set given once. Stability away from Γ wasn't calculated.", "The remaining notes are on the crystal's structure and ground state.", "In our tests on oxides, the gap in r²SCAN with a U missed measured ones by 0.5 eV on average, and was about as often too wide as too narrow.", "r²SCAN+U can choose the wrong magnetic order, or give one to a crystal that really has none."], "values": {"static_permittivity": 10.6, "electronic_permittivity": 3.66, "ionic_permittivity": 6.99, "refractive_index": 1.91, "principal_refractive_indices": [1.839, 1.901, 1.993], "birefringence": 0.155, "reflectance_below_the_gap": 0.098, "electronic_polarisability_Å3_per_formula_unit": 10.7, "static_permittivity_tensor": [[10.1, 0, -2.3], [0, 9.3, 0], [-2.3, 0, 12.5]], "electronic_permittivity_tensor": [[3.43, 0, -0.16], [0, 3.62, 0], [-0.16, 0, 3.93]], "born_charges_e": [{"site": "Ca", "mean": 2.52, "tensor": [[2.47, 0, 0.07], [0, 2.88, 0], [-0.02, 0, 2.22]]}, {"site": "Cr", "mean": 3.6, "tensor": [[3.27, 0.12, -0.81], [0.2, 3.22, 0.24], [-0.16, 0.5, 4.31]]}, {"site": "As", "mean": 3.7, "tensor": [[3.52, 0, 0.49], [0, 3.96, 0], [-0.24, 0, 3.62]]}, {"site": "O1", "mean": -2.51, "tensor": [[-1.72, 0, 1.14], [0, -2.06, 0], [1.01, 0, -3.74]]}, {"site": "O2", "mean": -1.86, "tensor": [[-1.69, 0.32, 0.16], [0.29, -2.2, -0.6], [0.21, -0.59, -1.68]]}, {"site": "O3", "mean": -1.81, "tensor": [[-2.08, -0.51, -0.6], [-0.46, -1.8, -0.23], [-0.5, -0.32, -1.53]]}], "infrared_active_frequencies_cm-1": [118, 172, 178, 200, 231, 247, 263, 274, 291, 308, 315, 332, 361, 389, 407, 424, 476, 488, 535, 624, 772, 786, 812, 823], "permittivity_that_each_adds": [2.01, 0.06, 0.02, 0.36, 0.05, 0.15, 0.18, 0.59, 0.03, 0.28, 0.01, 0.74, 0.07, 0.4, 0.28, 0.24, 0.06, 0.14, 0.13, 0.7, 0.19, 0.18, 0.12, 0.01], "other_optical_frequencies_cm-1": [74, 110, 145, 170, 192, 244, 249, 272, 276, 317, 341, 415, 430, 455, 480, 521, 725, 794, 807, 829, 870], "highest_polar_longitudinal_frequency_cm-1": 887}, "structure": {"cell": {"a": 6.677, "b": 8.818, "c": 7.062, "beta": 113.59}, "sites": [["Ca", "4e", 0, 0.3224, 0.25], ["Cr", "4a", 0, 0, 0], ["As", "4e", 0, 0.681, 0.25], ["O", "4e", 0, 0.075, 0.25], ["O", "8f", 0.1094, 0.2115, 0.6162], ["O", "8f", 0.181, 0.4362, 0.9255]], "relaxed_in": "r²SCAN+U (U = 1 eV on Cr)", "starting_structure": "a calculated one from the Alexandria database"}, "ground_state": {"method": "r²SCAN+U", "program": "dft", "energy_above_hull_meV_per_atom": 45, "magnetic_order": "antiferromagnetic"}, "notes_on_the_results": {"notes": ["Of the 6.99 that the ions add to the mean permittivity, 2.01 comes from the vibration at 118 cm⁻¹ (kinetic energy 76% Ca, 11% Cr and 11% O), 0.74 from that at 332 cm⁻¹ (53% O and 45% Cr) and 0.70 from that at 624 cm⁻¹ (79% O and 21% Cr). The polar vibrations' mean frequency, weighted by what each adds and taken over inverse squares, is 192 cm⁻¹.", "The lowest optical vibration's kinetic energy is 49% Ca and 45% O, and the highest one's 84% O and 15% As.", "The structure's symmetry forbids piezoelectricity.", "For comparison, the crystal was relaxed again and calculated wholly in PBEsol, with a U of 2.8 eV on Cr. Its volume there is 0.7% smaller. Its gap on the k-mesh is then 1.61 eV. That gives a mean electronic permittivity of 4.47 and a static one of 11.9, with the lowest vibration at 69 cm⁻¹. That relaxation, and any run in PBEsol with phonons or Berry phases, count in this record's times, but not in its values."]}, "run_times": {"this_property": ["r²SCAN+U finite-difference Γ-point phonons with their ground state (32 atoms, 40 k-points, spin-polarised): 10 min on 16 vCPUs (Intel Xeon).", "r²SCAN+U single point with Berry-phase polarisation, 25 runs (32 atoms, 80 k-points, spin-polarised): 30 s to 2.6 min each on 16 vCPUs, summing to 37 min.", "HSE06 single point (32 atoms, 12 k-points, spin-polarised): 50 s on 16 vCPUs (Intel Xeon).", "HSE06 DFPT permittivity and Born charges with their ground state (32 atoms, 12 k-points, further k-points of its own for the field's response, spin-polarised): 7.2 min on 32 vCPUs (Intel Xeon).", "PBEsol+U single point (32 atoms, 24 k-points, spin-polarised): 17 s on 4 vCPUs (AMD EPYC).", "PBEsol+U single point (32 atoms, 120 k-points, spin-polarised): 16 s on 16 vCPUs (AMD EPYC).", "PBEsol+U relaxation (32 atoms, 24 k-points, spin-polarised, 6 steps): 17 s on 16 vCPUs (AMD EPYC).", "PBEsol+U single point with band energies, 3 runs (32 atoms, 120 k-points, spin-polarised): from 22 s (bands at 15 k-points) to 43 s (bands at 77 k-points) on 16 vCPUs (AMD EPYC), summing to 96 s.", "PBEsol+U DFPT Γ-point phonons, permittivity and Born charges with their ground state (32 atoms, 40 k-points, further k-points of its own for the field's response, spin-polarised): 6.2 min on 16 vCPUs (Intel Xeon).", "Together these used 19 vCPU-hours."]}}